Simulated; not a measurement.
{"formula": "CuAlO2", "space_group": "R-3m", "property": "the electronic and static permittivities, Born charges and optical vibrations at Γ", "method": {"name": "the dielectric response, starting from the crystal as relaxed in r²SCAN0", "program": "our DFT code", "run_in": "r²SCAN0", "as_run": ["Our DFT code calculated the response to a field and the vibrations at Γ by perturbation theory in r²SCAN0, for the relaxed crystal."], "by_quantity": ["birefringence: r²SCAN0, of the electrons alone, at long wavelengths; in size", "refractive index: r²SCAN0, of the electrons alone, at long wavelengths"], "in_general": "Perturbation theory gives the electronic permittivity and, except in most magnets, the Born charges. Where it can't take the ground state's functional, another stands in. Harmonic vibrations give the ions' part. Against measurements, r²SCAN's electronic permittivity was typically 5% off (HSE06's 2%), at worst 31% high or 66% low, and the top frequency 3%. Across 120 crystals, r²SCAN's static permittivity was typically 4% off below 20, and 21% above. Our DFT code gives the electrons' response and force constants. A repeat uses VASP. Our own scripts take slopes where runs give only forces or Berry phases, impose symmetry and sum rules, find the modes, and apply Gonze and Lee's formulas."}, "notes": ["Our DFT code calculated the response to a field and the vibrations at Γ by perturbation theory in r²SCAN0, for the relaxed crystal."], "values": {"electronic_permittivity": 4.37, "static_permittivity": 8.0, "refractive_index": 2.09, "birefringence": 0.268, "lowest_optical_vibration_at_Γ_in_cm⁻¹": 154, "highest_vibration_at_Γ_without_the_longitudinal_shift_in_cm⁻¹": 799, "highest_vibration_at_Γ_with_the_longitudinal_shift_in_cm⁻¹": 917}, "structure": {"cell": {"a": 2.834, "c": 16.853}, "sites": [["Cu", "3a", 0, 0, 0], ["Al", "3b", 0, 0, 0.5], ["O", "6c", 0, 0, 0.1098]], "relaxed_in": "r²SCAN0", "starting_structure": "a calculated one from the Materials Project"}, "notes_on_the_results": {"notes": ["Electronic permittivity ε∞, with the ions held: 4.73 in the plane of a and b and 3.64 along c, with a mean of 4.37. Well below the gap and above the vibrations, the mean gives a refractive index of 2.090, and the birefringence is 0.268, with the lower index for a field along c.", "Born charges in e, as means over directions: Cu +1.03 (principal values +0.82, +0.82 and +1.45), Al +3.01, O −2.02.", "Static permittivity, with the ions free and the cell held: 9.15 in the plane of a and b and 5.83 along c, with a mean of 8.04. Of the 3.67 that the ions add to the mean, 2.68 comes from the vibration at 511 cm⁻¹ (kinetic energy 50% O and 49% Al) and 0.73 from that at 725 cm⁻¹ (62% O and 34% Al). The lowest vibration that adds 0.1 or more is at 154 cm⁻¹ (48% Cu, 29% Al and 23% O), and adds 0.27. The polar vibrations' mean frequency, weighted by what each adds and taken over inverse squares, is 401 cm⁻¹.", "Optical vibrations at Γ, without the longitudinal shift, in cm⁻¹: 154* (×2), 435 (×2), 477*, 511* (×2), 725*, 799. Those marked * are infrared-active. The lowest one's kinetic energy is 48% Cu, 29% Al and 23% O, and the highest one's 100% O. With the field that a long polar wave brings, the highest frequency in any direction is 917 cm⁻¹, and that vibration's kinetic energy is 63% O and 34% Al."]}, "run_times": {"this_calculation": ["Our DFT code, r²SCAN0 DFPT Γ-point phonons with their ground state (4 atoms, 400 k-points): 7.3 min on 16 vCPUs (AMD EPYC).", "Our DFT code, r²SCAN0 single point (4 atoms, 108 k-points): 7 s on 16 vCPUs (AMD EPYC).", "Our DFT code, r²SCAN0 DFPT permittivity and Born charges with their ground state, 2 runs (4 atoms): 50 s (108 k-points) and 1.9 min (400 k-points) on 16 vCPUs (AMD EPYC).", "Together these used 2.7 vCPU-hours."]}}